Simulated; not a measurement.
{"formula": "KAuTe3", "space_group": "C2/c", "property": "band gap", "method": {"name": "HSE06, without phonons or spin–orbit coupling, but for the values that name the coupling", "program": "dft", "known_error": "In our tests on 150 semiconductors to which it gave 1 to 4 eV, HSE06 missed the measured gap by 0.3 eV on average, and was up to about 1 eV too narrow in ionic ones."}, "notes": ["HSE06's band edges were sought on its k-mesh, at points where the ground state's bands lie at or near their edges, and where its own levels pointed to a narrower gap. So a place that symmetry doesn't fix is usually taken from those bands, and is only rough.", "The change that spin–orbit coupling makes to the gap is from HSE06 made self-consistent with it.", "Coordinates of k are in the reciprocal axes of the conventional cell."], "structure": {"cell": {"a": 7.094, "b": 11.762, "c": 8.221, "beta": 99.48}, "sites": [["K", "4e", 0, 0.1799, 0.25], ["Au", "4e", 0, 0.4558, 0.25], ["Te", "4e", 0, 0.7865, 0.25], ["Te", "8f", 0.2504, 0.4379, 0.0521]], "relaxed_in": "r²SCAN+rVV10", "starting_structure": "a calculated one, made by putting other elements into a structure from the Materials Project or the Crystallography Open Database and relaxing it with the learned potential PET-OMat"}, "values": {"band_gap_eV": 1.13, "gap_type": "indirect", "valence_top_at": "near k = (0.65, 0, −0.01)", "conduction_bottom_at": "zone-boundary point k = (0, 1, 0)", "least_direct_gap_eV": 1.32, "least_direct_gap_at": "near k = (0.36, 0.61, −0.03)", "band_gap_with_spin_orbit_eV": 1.09, "least_direct_gap_with_spin_orbit_eV": 1.26}, "ground_state": {"method": "r²SCAN+rVV10", "program": "dft", "energy_above_hull_meV_per_atom": 31, "band_gap_eV": 0.8, "band_gap_with_spin_orbit_eV": 0.76, "magnetic_order": "none"}, "run_times": {"this_property": ["HSE06 single point with band energies, 2 runs (10 atoms): 13 s (12 k-points, bands at 3 k-points) and 48 s (48 k-points, bands at 7 k-points) on 16 vCPUs (Intel Xeon).", "HSE06+SOC single point with band energies (10 atoms, 12 k-points, bands at 3 k-points): 3.0 min on 16 vCPUs (Intel Xeon).", "Together these used 64 vCPU-minutes."]}}